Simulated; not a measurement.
{"series": "A free film of tetragonal (P4₂/nmc) HfO2 with (100) faces, 8 layers of cations thick, at its crystal's own lattice, bare", "what_changes": "the cell, in which a larger one allows more reconstructions", "about": "These values are gathered from the members' own records, and the series may have further members that aren't given here. A pair of members is compared in the methods that have both. The methods disagree on it if two put it in opposite orders, each by more than any stated margin, and it's otherwise too close to tell if one is within that margin. Signs are counted likewise. A percentage is null where the mean size is within the margin. Agreement between methods doesn't show that they're right.", "quantities": [{"quantity": "the mean surface energy of its two faces, in J/m²", "methods_and_checks": ["Single points, in VASP unless another code is named, on r²SCAN+rVV10 structures that the learned potential PET-MAD searched, at 0 K with static nuclei. One-shot HSE06 is HSE06's energy and levels on r²SCAN+rVV10's orbitals, without self-consistency. r²SCAN+rVV10's bare surface energies, as means over Wulff shapes, against 17 measured on oxides, nearly all by calorimetry on powders: 28% off on average (our mark is 25%), and 7 are too large in size; the changes between them are 79% off (mark 50%), and 37 of 49 go the right way. This missed our marks. The measurements disagree too: monoclinic ZrO2 has 3.45 J/m² by its heat of solution (Radha et al., 2009), and 1.93 by that of adsorbing water (Drazin and Castro, 2015). r²SCAN+rVV10's shifts of the outer atoms, against 18 from diffraction on TiO2, Al2O3, MgO and ZnO: 64% off on average (our mark is 40%), and 12 are too large in size; 16 of 18 have the right sign. This missed our marks. A search with twice the effort, from another seed, found a lower form, by over 0.02 J/m², in 0 of 40 bare films that keep their phase. The largest gain was 0.00 J/m², or 0% of their mean surface energy. The records give the forms so found, but a film with no such start may have missed as much."], "members": [{"member": "1×1", "note": "It has left its phase, as it was cut."}, {"member": "1×2", "note": "A film that we count as having left this phase is 0.28 J/m² lower in r²SCAN+rVV10. Any faces with which it leaves its phase are passed over, so its faces needn't be those that it has at other thicknesses.", "r²SCAN+rVV10": 1.923, "r²SCAN": 1.655, "PBEsol": 1.543, "LDA": 1.813, "one-shot HSE06": 1.522}, {"member": "2×1", "note": "A film that we count as having left this phase is 0.50 J/m² lower in r²SCAN+rVV10. Any faces with which it leaves its phase are passed over, so its faces needn't be those that it has at other thicknesses.", "r²SCAN+rVV10": 2.08, "r²SCAN": 1.798, "PBEsol": 1.698, "LDA": 1.999, "one-shot HSE06": 1.653}], "agreement": {"margin": 0.02, "all methods": {"on_each_member's_sign": {"agree": 2, "disagree": 0}, "on_each_pair's_order": {"agree": 1, "disagree": 0}}, "r²SCAN against r²SCAN+rVV10": {"on_each_member's_sign": {"agree": 2, "disagree": 0}, "on_each_pair's_order": {"agree": 1, "disagree": 0}, "mean_difference": -0.275, "mean_absolute_difference_as_percent_of_the_mean_size": 13.7, "mean_absolute_difference_in_changes_between_members_as_percent_of_their_mean_size": 8.9}, "PBEsol against r²SCAN+rVV10": {"on_each_member's_sign": {"agree": 2, "disagree": 0}, "on_each_pair's_order": {"agree": 1, "disagree": 0}, "mean_difference": -0.381, "mean_absolute_difference_as_percent_of_the_mean_size": 19.0, "mean_absolute_difference_in_changes_between_members_as_percent_of_their_mean_size": 1.3}, "LDA against r²SCAN+rVV10": {"on_each_member's_sign": {"agree": 2, "disagree": 0}, "on_each_pair's_order": {"agree": 1, "disagree": 0}, "mean_difference": -0.0955, "mean_absolute_difference_as_percent_of_the_mean_size": 4.8, "mean_absolute_difference_in_changes_between_members_as_percent_of_their_mean_size": 18.5}, "one-shot HSE06 against r²SCAN+rVV10": {"on_each_member's_sign": {"agree": 2, "disagree": 0}, "on_each_pair's_order": {"agree": 1, "disagree": 0}, "mean_difference": -0.414, "mean_absolute_difference_as_percent_of_the_mean_size": 20.7, "mean_absolute_difference_in_changes_between_members_as_percent_of_their_mean_size": 16.6}}}, {"quantity": "the film's energy over the compound's usual crystal, in meV per cation", "methods_and_checks": ["Single points, in VASP unless another code is named, on r²SCAN+rVV10 structures that the learned potential PET-MAD searched, at 0 K with static nuclei. One-shot HSE06 is HSE06's energy and levels on r²SCAN+rVV10's orbitals, without self-consistency. r²SCAN+rVV10's bare surface energies, as means over Wulff shapes, against 17 measured on oxides, nearly all by calorimetry on powders: 28% off on average (our mark is 25%), and 7 are too large in size; the changes between them are 79% off (mark 50%), and 37 of 49 go the right way. This missed our marks. The measurements disagree too: monoclinic ZrO2 has 3.45 J/m² by its heat of solution (Radha et al., 2009), and 1.93 by that of adsorbing water (Drazin and Castro, 2015). r²SCAN+rVV10's shifts of the outer atoms, against 18 from diffraction on TiO2, Al2O3, MgO and ZnO: 64% off on average (our mark is 40%), and 12 are too large in size; 16 of 18 have the right sign. This missed our marks. A search with twice the effort, from another seed, found a lower form, by over 0.02 J/m², in 0 of 40 bare films that keep their phase. The largest gain was 0.00 J/m², or 0% of their mean surface energy. The records give the forms so found, but a film with no such start may have missed as much."], "members": [{"member": "1×1", "note": "It has left its phase, as it was cut.", "r²SCAN+rVV10": 598.8, "r²SCAN": 533.5, "PBEsol": 487.6, "LDA": 542.7, "one-shot HSE06": 492.9, "HSE06": 490.1}, {"member": "1×2", "note": "A film that we count as having left this phase is 0.28 J/m² lower in r²SCAN+rVV10. Any faces with which it leaves its phase are passed over, so its faces needn't be those that it has at other thicknesses.", "r²SCAN+rVV10": 679.4, "r²SCAN": 622.2, "PBEsol": 577.4, "LDA": 634.7, "one-shot HSE06": 592.2}, {"member": "2×1", "note": "A film that we count as having left this phase is 0.50 J/m² lower in r²SCAN+rVV10. Any faces with which it leaves its phase are passed over, so its faces needn't be those that it has at other thicknesses.", "r²SCAN+rVV10": 724.6, "r²SCAN": 663.4, "PBEsol": 621.9, "LDA": 688.0, "one-shot HSE06": 629.7}], "agreement": {"margin": 3.0, "all methods": {"on_each_member's_sign": {"agree": 3, "disagree": 0}, "on_each_pair's_order": {"agree": 3, "disagree": 0}}, "r²SCAN against r²SCAN+rVV10": {"on_each_member's_sign": {"agree": 3, "disagree": 0}, "on_each_pair's_order": {"agree": 3, "disagree": 0}, "mean_difference": -61.2, "mean_absolute_difference_as_percent_of_the_mean_size": 9.2, "mean_absolute_difference_in_changes_between_members_as_percent_of_their_mean_size": 6.4}, "PBEsol against r²SCAN+rVV10": {"on_each_member's_sign": {"agree": 3, "disagree": 0}, "on_each_pair's_order": {"agree": 3, "disagree": 0}, "mean_difference": -105.0, "mean_absolute_difference_as_percent_of_the_mean_size": 15.8, "mean_absolute_difference_in_changes_between_members_as_percent_of_their_mean_size": 7.3}, "LDA against r²SCAN+rVV10": {"on_each_member's_sign": {"agree": 3, "disagree": 0}, "on_each_pair's_order": {"agree": 3, "disagree": 0}, "mean_difference": -45.8, "mean_absolute_difference_as_percent_of_the_mean_size": 6.9, "mean_absolute_difference_in_changes_between_members_as_percent_of_their_mean_size": 15.5}, "one-shot HSE06 against r²SCAN+rVV10": {"on_each_member's_sign": {"agree": 3, "disagree": 0}, "on_each_pair's_order": {"agree": 3, "disagree": 0}, "mean_difference": -96.0, "mean_absolute_difference_as_percent_of_the_mean_size": 14.4, "mean_absolute_difference_in_changes_between_members_as_percent_of_their_mean_size": 14.9}}}, {"quantity": "the film's gap, in eV", "methods_and_checks": ["Single points, in VASP unless another code is named, on r²SCAN+rVV10 structures that the learned potential PET-MAD searched, at 0 K with static nuclei. One-shot HSE06 is HSE06's energy and levels on r²SCAN+rVV10's orbitals, without self-consistency. The crystals' ionisation energies in HSE06, one-shot or self-consistent, against 9 from photoemission on oxides and GaN: 7% off on average (our mark is 10%), and 3 are too large in size; the changes between them are 71% off (mark 50%), and 24 of 27 go the right way. This missed our marks. A search with twice the effort, from another seed, found a lower form, by over 0.02 J/m², in 0 of 40 bare films that keep their phase. The largest gain was 0.00 J/m², or 0% of their mean surface energy. The records give the forms so found, but a film with no such start may have missed as much. One-shot gaps are wider than self-consistent ones by 10% in TiO2, 32% in CeO2, and within 5% of them in our other compounds that had both."], "members": [{"member": "1×1", "note": "It has left its phase, as it was cut.", "r²SCAN+rVV10": 4.26, "one-shot HSE06": 5.45, "HSE06": 5.31}, {"member": "1×2", "note": "A film that we count as having left this phase is 0.28 J/m² lower in r²SCAN+rVV10. Any faces with which it leaves its phase are passed over, so its faces needn't be those that it has at other thicknesses.", "r²SCAN+rVV10": 3.75, "one-shot HSE06": 4.94}, {"member": "2×1", "note": "A film that we count as having left this phase is 0.50 J/m² lower in r²SCAN+rVV10. Any faces with which it leaves its phase are passed over, so its faces needn't be those that it has at other thicknesses.", "r²SCAN+rVV10": 2.84, "one-shot HSE06": 4.08}], "agreement": {"margin": 0.05, "all methods": {"on_each_member's_sign": {"agree": 3, "disagree": 0}, "on_each_pair's_order": {"agree": 3, "disagree": 0}}, "one-shot HSE06 against r²SCAN+rVV10": {"on_each_member's_sign": {"agree": 3, "disagree": 0}, "on_each_pair's_order": {"agree": 3, "disagree": 0}, "mean_difference": 1.21, "mean_absolute_difference_as_percent_of_the_mean_size": 33.4, "mean_absolute_difference_in_changes_between_members_as_percent_of_their_mean_size": 3.5}}}, {"quantity": "the crystal's ionisation energy through the film's faces, as their mean, in eV", "methods_and_checks": ["Single points, in VASP unless another code is named, on r²SCAN+rVV10 structures that the learned potential PET-MAD searched, at 0 K with static nuclei. One-shot HSE06 is HSE06's energy and levels on r²SCAN+rVV10's orbitals, without self-consistency. The crystals' ionisation energies in HSE06, one-shot or self-consistent, against 9 from photoemission on oxides and GaN: 7% off on average (our mark is 10%), and 3 are too large in size; the changes between them are 71% off (mark 50%), and 24 of 27 go the right way. This missed our marks. A search with twice the effort, from another seed, found a lower form, by over 0.02 J/m², in 0 of 40 bare films that keep their phase. The largest gain was 0.00 J/m², or 0% of their mean surface energy. The records give the forms so found, but a film with no such start may have missed as much. One-shot gaps are wider than self-consistent ones by 10% in TiO2, 32% in CeO2, and within 5% of them in our other compounds that had both."], "members": [{"member": "1×1", "note": "It has left its phase, as it was cut."}, {"member": "1×2", "note": "A film that we count as having left this phase is 0.28 J/m² lower in r²SCAN+rVV10. Any faces with which it leaves its phase are passed over, so its faces needn't be those that it has at other thicknesses.", "r²SCAN+rVV10": 7.03, "one-shot HSE06": 7.74}, {"member": "2×1", "note": "A film that we count as having left this phase is 0.50 J/m² lower in r²SCAN+rVV10. Any faces with which it leaves its phase are passed over, so its faces needn't be those that it has at other thicknesses.", "r²SCAN+rVV10": 7.95, "one-shot HSE06": 8.65}], "agreement": {"margin": 0.05, "one-shot HSE06 against r²SCAN+rVV10": {"on_each_member's_sign": {"agree": 2, "disagree": 0}, "on_each_pair's_order": {"agree": 1, "disagree": 0}, "mean_difference": 0.705, "mean_absolute_difference_as_percent_of_the_mean_size": 9.4, "mean_absolute_difference_in_changes_between_members_as_percent_of_their_mean_size": 1.1}}}, {"quantity": "the mean surface stress, in N/m", "methods_and_checks": ["Single points, in VASP unless another code is named, on r²SCAN+rVV10 structures that the learned potential PET-MAD searched, at 0 K with static nuclei. One-shot HSE06 is HSE06's energy and levels on r²SCAN+rVV10's orbitals, without self-consistency. It hasn't been checked against measurements. A search with twice the effort, from another seed, found a lower form, by over 0.02 J/m², in 0 of 40 bare films that keep their phase. The largest gain was 0.00 J/m², or 0% of their mean surface energy. The records give the forms so found, but a film with no such start may have missed as much."], "members": [{"member": "1×1", "note": "It has left its phase, as it was cut."}, {"member": "1×2", "note": "A film that we count as having left this phase is 0.28 J/m² lower in r²SCAN+rVV10. Any faces with which it leaves its phase are passed over, so its faces needn't be those that it has at other thicknesses.", "r²SCAN+rVV10": 4.62}, {"member": "2×1", "note": "A film that we count as having left this phase is 0.50 J/m² lower in r²SCAN+rVV10. Any faces with which it leaves its phase are passed over, so its faces needn't be those that it has at other thicknesses.", "r²SCAN+rVV10": 4.4}]}]}